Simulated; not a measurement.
{"formula": "YNi4Si", "space_group": "Cmmm", "property": "surface energy and work function", "of": {"face": "(0 0 1)", "terminations": ["Ni2Si, with YNi2 at 1.95 Å beneath it as cut", "YNi2, with Ni2Si at 1.95 Å beneath it as cut"]}, "method": {"name": "r²SCAN on a slab", "program": "dft", "known_error": "In our r²SCAN tests, work functions were 0.2 eV too low on average and up to 0.7 (37 faces of 16 crystals), and five elements' mean surface energies within 21% of measurement; compounds' are untested."}, "notes": ["The slab has no spin, so any moment that Ni would take up at the face is left out.", "The surface stress is rough: in our test on one face of a metal, it went from 0.8 to 1.9 N/m with the mesh and the thickness.", "The cut breaks 19.6 Ni–Ni (2.44 Å), 19.6 Y–Ni (3.09 Å), 9.8 Ni–Si (2.34 Å) and 9.8 Y–Si (3.18 Å) bonds per nm², for the two new faces together.", "The slab's two sides differ, so its energy and stress are their means, and any pair of numbers is in the order of the terminations.", "The slab is bare and stoichiometric. A learned potential (PET-OMat) chose its cut and starting positions, from which r²SCAN relaxed it, with its middle held. A reconstruction may have been missed, and no other thickness was tried."], "values": {"mean_surface_energy_J_per_m2": 2.17, "work_function_eV": [4.98, 4.21], "mean_tensile_surface_stress_averaged_over_directions_N_per_m": 1.9, "outer_atoms_move_out_from_slab_middle_A": [{"Ni": -0.06, "Si": -0.01}, {"Y": -0.07, "Ni": -0.03}]}, "structure": {"cell": {"a": 5.029, "b": 8.121, "c": 3.909}, "sites": [["Y", "2a", 0, 0, 0], ["Ni", "4f", 0.25, 0.25, 0.5], ["Ni", "4i", 0, 0.3418, 0], ["Si", "2c", 0.5, 0, 0.5]], "relaxed_in": "r²SCAN", "starting_structure": "a calculated one from the Materials Project", "slab": {"atoms": 24, "thickness_A": 15.6, "surface_cell": {"a": 4.78, "b": 4.78, "gamma": 116.5}}}, "ground_state": {"method": "r²SCAN", "program": "dft", "energy_above_hull_meV_per_atom": 0, "magnetic_order": "none"}, "run_times": {"this_property": ["The learned potential PET-OMat, first guess at the structure, which DFT may not use (6 atoms): 10 s on 4 vCPUs (AMD EPYC).", "The learned potential PET-OMat, screening and relaxations of candidate slabs, 3 runs (at most 112 atoms): from 37 s (1 face) to 2.4 min (12 faces) on 16 vCPUs (AMD EPYC), summing to 4.1 min.", "r²SCAN relaxation in a fixed cell, 2 runs (24 atoms, 80 k-points, cell with vacuum, 4 steps): 42 to 53 s each on 16 vCPUs (AMD EPYC).", "r²SCAN single point, 4 runs: from 41 s (6 atoms, 2,688 k-points) to 5.0 min (24 atoms, 168 k-points, cell with vacuum) on 4 vCPUs (Intel Xeon), summing to 9.1 min.", "r²SCAN relaxation in a fixed cell (24 atoms, 64 k-points, cell with vacuum, 5 steps): 35 s on 16 vCPUs (Intel Xeon).", "r²SCAN single point (24 atoms, 144 k-points, cell with vacuum): 83 s on 16 vCPUs (Intel Xeon).", "r²SCAN single point (6 atoms, 2,448 k-points): 47 s on 4 vCPUs (Intel Xeon).", "Together these used 2.7 vCPU-hours.", "These runs were for 3 cuts of its faces together."]}}